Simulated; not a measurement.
{"formula": "Rb2K3InI6", "space_group": "C2/m", "property": "band gap", "method": {"name": "HSE06, without phonons or spin–orbit coupling, but for the values that name the coupling", "program": "dft", "known_error": "In our tests on 31 oxides and halides of Zn, Cd, Ga, In, Ge, Sn or Sb, HSE06's gap was nearly always narrower than the measured one, by 0.55 eV on average."}, "notes": ["The change that spin–orbit coupling makes to the gap is from HSE06 made self-consistent with it.", "Coordinates of k are in the reciprocal axes of the conventional cell."], "structure": {"cell": {"a": 21.891, "b": 5.006, "c": 10.049, "beta": 103.67}, "sites": [["Rb", "4i", 0.3347, 0, 0.1694], ["K", "2a", 0, 0, 0], ["K", "4i", 0.3325, 0, 0.6659], ["In", "2c", 0, 0, 0.5], ["I", "4i", 0.1643, 0, 0.0899], ["I", "4i", 0.1657, 0, 0.5736], ["I", "4i", 0.4964, 0, 0.7465]], "relaxed_in": "r²SCAN+rVV10", "starting_structure": "a calculated one from the Alexandria database"}, "values": {"band_gap_eV": 3.76, "gap_type": "direct", "valence_top_at": "zone-boundary point k = (1, 0, −0.5)", "conduction_bottom_at": "zone-boundary point k = (1, 0, −0.5)", "least_direct_gap_eV": 3.76, "band_gap_with_spin_orbit_eV": 3.66, "least_direct_gap_with_spin_orbit_eV": 3.66}, "ground_state": {"method": "r²SCAN+rVV10", "program": "dft", "energy_above_hull_meV_per_atom": 16, "band_gap_eV": 3.34, "band_gap_with_spin_orbit_eV": 3.24, "magnetic_order": "none"}, "notes_on_the_results": {"notes": ["The valence bands are as high at a point near k = (1, 0.1, −0.5), to within 0.01 eV."]}, "run_times": {"this_property": ["HSE06 single point with band energies, 2 runs (12 atoms, 10 k-points): 21 s (bands at 2 k-points) and 49 s (bands at 6 k-points) on 16 vCPUs (Intel Xeon).", "HSE06+SOC single point with band energies (12 atoms, 10 k-points, bands at 2 k-points): 87 s on 32 vCPUs (Intel Xeon).", "Together these used 65 vCPU-minutes."]}}